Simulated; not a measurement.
{"formula": "NbPd5Ag2", "space_group": "I4/mmm", "property": "relaxed structure and formation energy", "method": {"name": "r²SCAN", "program": "dft", "known_error": "On alloys and other crystals with few anions or none in our tests, it missed measured formation enthalpies by 0.05 eV per atom and volumes by 1.5% on average. Its competing phases and elements may have used any of our builds. Put on one zero, their energies agreed within 0.13 meV per atom in nine of ten, but about one magnetic run in fifty ended in another state."}, "notes": ["A learned potential took the relaxation's first steps, and DFT finished it. No distortion of lower symmetry was looked for, except any that an order of spins or orbitals brings, so the crystal may be unstable against one.", "The hull is built from a list of measured and predicted phases of these elements, in the same method. Most of those were relaxed by a learned potential and then loosely by DFT, which in a few left the potential's cell as it was.", "In our tests the cohesive energies of 22 transition metals missed by 0.4 eV per atom on average, and a compound carries its elements' errors in proportion.", "The states at the Fermi level are averaged over about 0.1 eV.", "A label such as Pd1 counts that element's sites, in the structure's order.", "The formation energy is relative to bcc Nb, fcc Pd (ferromagnetic in r²SCAN, unlike the real metal; the moments lower that metal by about 10 meV per Pd atom) and fcc Ag.", "Our list of phases has no other structure of this formula, so none was compared."], "structure": {"cell": {"a": 3.999, "c": 15.697}, "sites": [["Nb", "2a", 0, 0, 0], ["Pd", "2b", 0, 0, 0.5], ["Pd", "8g", 0, 0.5, 0.1188], ["Ag", "4e", 0, 0, 0.253]], "relaxed_in": "r²SCAN", "before_relaxation": {"source": "a calculated one from the Alexandria database", "space_group": "I4/mmm", "cell": {"a": 4.035, "c": 15.888}, "sites": [["Nb", "2a", 0, 0, 0], ["Pd", "2b", 0, 0, 0.5], ["Pd", "8g", 0, 0.5, 0.1187], ["Ag", "4e", 0, 0, 0.2527]]}}, "values": {"formation_energy_eV_per_atom": -0.28, "energy_above_hull_meV_per_atom": 1, "cohesive_energy_eV_per_atom": 4.36, "band_gap_eV": 0.0, "states_at_fermi_level_per_eV_per_atom": 0.33, "unenhanced_sommerfeld_coefficient_mJ_per_K2_per_mol_of_atoms": 0.78, "density_g_per_cm3": 11.13, "volume_Å3_per_atom": 15.69, "magnetic_order": "none", "dimensions_of_bonding": 3, "is_polar": false, "nearest_neighbours_Å": {"Nb–Pd": 2.73, "Pd–Pd": 2.73, "Ag–Ag": 2.83}, "neighbours": {"Nb": "12 Pd (8 at 2.73 and 4 at 2.83 Å) [cuboctahedron]", "Pd1": "8 Pd at 2.73 Å and 4 Nb at 2.83 Å [cuboctahedron]", "Pd2": "2 Nb at 2.73 Å, 6 Pd (2 at 2.73 and 4 at 2.83 Å) and 4 Ag (2 at 2.84 and 2 at 2.90 Å) [cuboctahedron]", "Ag": "4 Ag at 2.83 Å and 8 Pd (4 at 2.84 and 4 at 2.90 Å) [cuboctahedron]"}, "shortest_distances_of_other_pairs_Å": {"Nb–Ag": 3.97, "Nb–Nb": 4.0}, "lowest_mixture_of_other_formulas": [{"formula": "NbPd6Ag", "space_group": "P4/mmm", "share_of_atoms": 0.5, "formation_energy_eV_per_atom": -0.302, "structure_is_from": "Alexandria"}, {"formula": "PdAg3", "space_group": "P4/mmm", "share_of_atoms": 0.25, "formation_energy_eV_per_atom": -0.075, "structure_is_by_analogy": true}, {"formula": "NbPd3", "space_group": "Pmmn", "share_of_atoms": 0.25, "formation_energy_eV_per_atom": -0.442, "structure_is_from": "the Materials Project"}], "energy_above_that_mixture_meV_per_atom": 1}, "notes_on_the_results": {"notes": ["The relaxed crystal is itself among the listed phases, one from Alexandria.", "No lower state came from starting with parallel or opposed spins."]}, "run_times": {"relaxation_and_ground_state": ["The learned potential PET-MAD, first guess at the structure, which DFT may not use (8 atoms): 13 s on 4 vCPUs (Intel Xeon).", "r²SCAN single point, 9 runs (8 atoms): from 8 s (243 k-points, spin-polarised, light settings) to 15 s (576 k-points, light settings) on 4 vCPUs (AMD EPYC), summing to 92 s.", "r²SCAN single point, 3 runs (16 atoms, spin-polarised, light settings): from 11 s (196 k-points) to 26 s (288 k-points) on 16 vCPUs (AMD EPYC), summing to 52 s.", "r²SCAN relaxation (8 atoms, 400 k-points, 5 steps): 17 s on 4 vCPUs (AMD EPYC).", "r²SCAN single point with band energies (8 atoms, 400 k-points, bands at 172 k-points): 23 s on 4 vCPUs (AMD EPYC).", "Together these used 24 vCPU-minutes."]}}